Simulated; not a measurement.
{"film": "amorphous MgSiO₃", "guest": "Cu", "charge": "0", "method": "Plane-wave PAW DFT in our DFT code, at Γ, in fixed periodic cells with one added atom of the guest. Many starts were proposed by a learned potential, and r²SCAN found every structure here, with a cutoff of 330 eV, coarse grids and a held total spin. Energies are single points at those structures, with a free spin and the program's search for lower electronic states, in r²SCAN, r²SCAN+rVV10 and PBEsol at 570 eV, and in HSE06 and DD-PBE0 at 510 eV. (The cutoffs are smooth, and the program's warnings quote their upper ends, 10% higher.) Another method may prefer another site, spin or path than r²SCAN's. DD-PBE0 is PBE0 with 1/ε∞ of exact exchange, here 0.4. A full shell with a wide gap was tested for a magnetic state only in r²SCAN. There is no spin–orbit coupling, and no thermal or zero-point term. A cell's highest filled and lowest empty Kohn–Sham levels are given where they lie at the guest, shifted for its images, which can put them outside the gap.", "cells": "The film is modelled by 5 periodic cells, with no surface, which were chosen from 8 for a low energy and a wide gap. They were quenched from the melt, with springs to keep hot anions from pairing: 5 by the learned potential NEP89, under 1 GPa, at a median of about 9 K/ps. The learned potential PET-MAD-S 1.6 then annealed each briefly and kept whichever of 210 or more local disturbances lowered it, and r²SCAN+rVV10 relaxed it to zero stress. This record uses 2 of them.", "check_against_measurements": "This film and charge haven't been checked. In the method's main check, which it missed, singly charged ions' barriers in SiO₂ and As₂Se₃ were about a quarter too low. Six looser comparisons were from 56% too low to 31% too high, and four disputed or doubtful measurements were missed by factors of 2 to 9.", "known_errors": "Cells' barriers scatter by a median 21% of their mean. A missed chain leaves a barrier too high, and a missed site too low. Searched twice as hard from another seed, 11 barriers under 2.8 eV moved by a mean of 7% (37% at worst). Higher ones are usually too high: 11 moved by a mean of 12% (39% at worst), mostly downwards. The RPA, at r²SCAN's structures, differed from 113 full shells' barriers by a mean of 4%, and VASP's r²SCAN from 14 barriers by 1%. In cells four times as large, 9 barriers at charge +1 moved by a mean of 1.4%, and 3 other saddles weren't found again. Real films have rarer and deeper traps, and other defects, than a few small cells do.", "film_alone": {"atoms_in_a_cell": {"Mg": 22, "O": 66, "Si": 22}, "density_g_per_cm3": 2.81, "r²SCAN_permittivity_at_Γ_as_a_median_of_three_cells": {"static": 7.14, "optical": 2.53}, "gap_at_Γ_eV": {"r²SCAN": 4.49, "r²SCAN+rVV10": 4.39, "PBEsol": 3.8, "HSE06": 5.57, "DD-PBE0": 7.84}}, "definitions": "A cell's barrier is the highest top on the lowest chain of hops found that takes the guest from its lowest site to a site at least 10 Å away, and counts from the lowest site. The search, in r²SCAN, pulled the guest from the low sites in many directions, ran elastic bands between some of them, converged the saddles that mattered, and relaxed to both sides of each. The other methods were run only at the first site and r²SCAN's one or two highest tops, so they can miss their own highest. It's that atom's own barrier, with no field and no other defect. The charge is the whole cell's, and the barrier has no correction for its images. The film's strain energy is that of its atoms as they stand, with the guest taken away, over the untouched film. Its lasting change compares the last site with the first, each emptied and relaxed. Two of the film's atoms count as bonded up to 0.33 Å over their covalent radii's sum, unless both are Si, Ge, B or P and they share two or more N, O or C neighbours. A bond is listed as broken or made only if their distance also changes by over 0.5 Å, and a metal's contacts with metals, Si or Ge aren't listed.", "this_charge's_mean_energy_over_the_stablest_at_mid-gap_eV": {"r²SCAN": 1.79, "HSE06": 2.16}, "mean_barrier_eV": {"r²SCAN": 1.77, "r²SCAN+rVV10": 1.78, "PBEsol": 1.54, "HSE06": 1.85, "DD-PBE0": 1.92}, "methods_spread_percent_of_r²SCAN's": 21, "methods_agree_on_the_cells'_order": true, "rates": {"about": "log₁₀ of the rate a second of such a move, from each method's mean barrier, with an assumed prefactor of 10¹³ a second, no field, and the film and the charge unchanged. An error of 0.2 eV is 1.5 powers of ten at 400 °C.", "100 °C": {"r²SCAN": -10.9, "r²SCAN+rVV10": -11.0, "PBEsol": -7.8, "HSE06": -12.0, "DD-PBE0": -12.9, "r²SCAN's_slowest_and_fastest_cells": [-15.6, -6.3]}, "400 °C": {"r²SCAN": -0.3, "r²SCAN+rVV10": -0.3, "PBEsol": 1.5, "HSE06": -0.9, "DD-PBE0": -1.4, "r²SCAN's_slowest_and_fastest_cells": [-2.9, 2.3]}}, "by_cell": {"cell 1": {"search": "280 pulls and 15 bands met 79 sites and 25 converged saddles, in 9,630 force calls, of which the last 3,930 gained little or nothing. It had gone on from a lower site that was found after it first ended.", "barrier_eV": {"r²SCAN": 2.12, "r²SCAN+rVV10": 2.13, "PBEsol": 1.79, "HSE06": 2.19, "DD-PBE0": 2.3}, "r²SCAN": {"lowest_site": {"film's_bonds_changed": {"broken": {"Mg–O": 3}, "made": {"Mg–O": 3}}, "neighbours_Å": "O 2.02, O 2.07, Mg 2.74", "guest's_Bader_charge_e": 0.06, "cell's_moment_μB": 1.0, "guest's_Hirshfeld_moment_μB": 0.36, "highest_filled_level": {"over_the_film's_valence_edge_eV": 2.88, "share_on_the_guest": 0.43}, "lowest_empty_level": {"over_the_film's_valence_edge_eV": 3.95, "share_on_the_guest": 0.31}, "film's_strain_energy_eV": 1.24, "atoms_within_3.6_Å_of_the_guest_xyz": "O -0.96 0.25 -1.76; O 1.25 -1.46 0.78; Mg -0.73 2.63 0.24; O 2.41 1.42 0.59; Mg 0.65 -1.42 2.57; O -1.35 -1.62 2.16; O -0.96 -2.69 -1.27; Mg -2.67 -1.07 -1.36; Mg 0.63 0.28 -3.22; Mg -2.40 -0.02 2.30; Si -2.01 1.47 -2.24; Si 2.31 -2.46 0.13; O 1.45 0.32 3.10"}, "highest_top": {"distance_from_the_lowest_site_Å": 2.9, "film's_bonds_changed_since_then": {"broken": {"Mg–O": 1}, "made": {"Mg–O": 3}}, "neighbours_Å": "O 1.93, Si 2.22, O 2.37, O 2.47, O 2.55, Si 2.68", "guest's_Bader_charge_e": 0.25, "cell's_moment_μB": 1.0, "guest's_Hirshfeld_moment_μB": 0.27, "highest_filled_level": {"over_the_film's_valence_edge_eV": 2.33, "share_on_the_guest": 0.38}, "lowest_empty_level": {"over_the_film's_valence_edge_eV": 3.46, "share_on_the_guest": 0.3}, "film's_strain_energy_eV": 2.23, "atoms_within_3.6_Å_of_the_guest_xyz": "O 1.49 1.14 0.45; Si -1.76 -1.00 -0.90; O -1.05 0.10 -2.12; O 1.68 -0.18 -1.79; Si 2.47 0.24 -0.43; O -2.14 -1.16 0.73; O -1.31 1.21 1.82; O -0.11 -0.78 2.49; Si -1.66 -0.35 2.07; Mg 0.71 1.49 2.12; Si 0.44 -0.07 -2.82; O 3.11 -0.95 0.41; O -1.86 -2.51 -1.52; O -3.23 -0.26 -1.32"}, "hops": [{"top_eV": 2.12, "neighbours_at_the_top_Å": "O 1.93, Si 2.22, O 2.37, O 2.47, O 2.55, Si 2.68", "next_site_eV": 0.77, "neighbours_there_Å": "O 2.15, O 2.39, Mg 2.75", "guest_moves_Å": 5.4, "film's_largest_move_Å": 1.3}, {"top_eV": 1.26, "neighbours_at_the_top_Å": "O 2.20, O 2.27, O 2.39, Mg 2.42, O 2.53", "next_site_eV": 0.0, "neighbours_there_Å": "O 2.02, O 2.07, Mg 2.74", "guest_moves_Å": 5.8, "film's_largest_move_Å": 1.3, "lesser_sites_passed": 2}], "film's_bonds_changed_at_the_end": "none", "lasting_change_in_the_film_eV": 0.0}}, "cell 2": {"search": "188 pulls and 7 bands met 66 sites and 9 converged saddles, in 5,921 force calls, of which the last 3,764 gained little or nothing.", "barrier_eV": {"r²SCAN": 1.43, "r²SCAN+rVV10": 1.44, "PBEsol": 1.29, "HSE06": 1.51, "DD-PBE0": 1.54}, "r²SCAN": {"lowest_site": {"film's_bonds_changed": {"broken": {"Mg–O": 9}, "made": {"Mg–O": 9}}, "neighbours_Å": "O 1.93, Mg 3.28", "guest's_Bader_charge_e": 0.18, "cell's_moment_μB": 1.0, "guest's_Hirshfeld_moment_μB": 0.44, "highest_filled_level": {"over_the_film's_valence_edge_eV": 3.32, "share_on_the_guest": 0.45}, "film's_strain_energy_eV": -0.08, "atoms_within_3.6_Å_of_the_guest_xyz": "O -0.42 -0.03 1.88; Si -1.38 -1.25 2.28; O 2.42 1.67 -0.56; O -1.19 1.80 -2.09; O 2.51 -1.68 -0.21; O -1.26 -2.12 -1.80; O -0.88 -2.62 1.46; Si 1.70 2.76 0.42; O 0.28 3.24 -0.35; Mg -2.34 -2.30 -0.11; Mg -0.45 1.77 2.75; O 1.37 2.35 1.93; O -2.85 -1.13 1.57; O 1.71 -1.44 -2.64"}, "highest_top": {"distance_from_the_lowest_site_Å": 7.4, "film's_bonds_changed_since_then": {"broken": {"Mg–O": 3}, "made": {"Mg–O": 1}}, "neighbours_Å": "O 1.94, O 2.39, Si 2.39, O 2.40, O 2.56, Mg 2.84", "guest's_Bader_charge_e": 0.22, "cell's_moment_μB": 1.0, "guest's_Hirshfeld_moment_μB": 0.31, "highest_filled_level": {"over_the_film's_valence_edge_eV": 2.41, "share_on_the_guest": 0.39}, "lowest_empty_level": {"over_the_film's_valence_edge_eV": 3.54, "share_on_the_guest": 0.31}, "film's_strain_energy_eV": 1.29, "atoms_within_3.6_Å_of_the_guest_xyz": "O 0.84 1.39 -1.05; O -0.95 -1.49 -1.61; Si 0.01 -1.30 2.01; O -1.31 -0.27 1.99; O -0.01 -2.45 0.72; Mg 2.63 -0.61 0.89; Si 1.58 2.45 -0.01; O 1.31 -0.40 2.57; Si -0.94 -2.75 -0.57; Si 0.24 1.55 -2.62; O 0.55 2.94 1.14; O -1.37 1.74 -2.36; O -2.38 2.29 0.16; O 0.26 0.07 -3.32; O 2.83 1.63 0.72; Si -0.76 -1.22 -3.23"}, "hops": [{"top_eV": 1.43, "neighbours_at_the_top_Å": "O 1.94, O 2.39, Si 2.39, O 2.40, O 2.56, Mg 2.84", "next_site_eV": 0.0, "neighbours_there_Å": "O 1.93, Mg 3.28", "guest_moves_Å": 11.0, "film's_largest_move_Å": 0.0, "lesser_sites_passed": 7}], "film's_bonds_changed_at_the_end": "none", "lasting_change_in_the_film_eV": 0.0}}}, "run_times": ["further relaxations at one charge, in r²SCAN at the searches' cutoff, in our DFT code, 2 runs (111 atoms): 88 to 114 s each on one H200.", "a stretch of the search for hops, in r²SCAN at the searches' cutoff, in our DFT code, 2 runs (111 atoms): 937 to 987 s each on one H200.", "relaxations of the film with the guest taken out, in r²SCAN at the searches' cutoff, in our DFT code, 3 runs (110 atoms): 206 to 411 s each on 4 vCPUs (AMD EPYC, AMD EPYC 9755).", "single points in r²SCAN, with the search for lower states, in our DFT code, 7 runs (110 to 111 atoms): 70 to 455 s each on 8 vCPUs (AMD EPYC, AMD EPYC 9755).", "a stretch of the search for hops, in r²SCAN at the searches' cutoff, in our DFT code (111 atoms): 711 s on one H100.", "bands that could complete a lower chain, in r²SCAN at the searches' cutoff, in our DFT code (111 atoms): 55 s on one H100.", "single points in r²SCAN, then r²SCAN+rVV10, then PBEsol, with the search for lower states, in our DFT code, 4 runs (111 atoms): 197 to 355 s each on 8 vCPUs (AMD EPYC, AMD EPYC 9755).", "single points in HSE06, then DD-PBE0, with the search for lower states, in our DFT code, 2 runs (111 atoms): 30 to 44 s each on one H100.", "single points in HSE06, then DD-PBE0, with the search for lower states, in our DFT code, 2 runs (111 atoms): 25 to 46 s each on one H200."]}